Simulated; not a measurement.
{"formula": "Mg4Te3Se", "space_group": "P-4m2", "property": "dielectric response", "method": {"name": "r²SCAN perturbation theory for the field, and r²SCAN+rVV10 finite displacements for the vibrations, at 0 K", "program": "dft", "known_error": "In our tests against measurements, in r²SCAN, electronic permittivities of main-group and closed-shell compounds were typically 4% too high (65 crystals), and static ones under 20 were 4% off (85, mostly measured at room temperature)."}, "notes": ["The indices and the reflectance, at normal incidence, hold well below the gap and above the vibrations, and the polarisability is by Clausius and Mossotti's relation. A single permittivity is a mean over directions, and the single index and the reflectance follow from the mean electronic permittivity. The principal indices are listed lowest first, and the birefringence is their spread.", "Tensors have x along a and y in the plane of a and b, and a Born tensor is that of the atom at its site's listed position, with a row for each direction of the field. An element's sites are numbered in the structure's order.", "The listed frequencies are harmonic, at Γ and transverse, with each degenerate set given once. Stability away from Γ wasn't calculated.", "The static permittivity is for a cell that keeps its shape, so it leaves out any part from a piezoelectric strain.", "The values leave out spin–orbit coupling.", "The remaining notes are on the crystal's structure and ground state.", "The gap in r²SCAN+rVV10 is typically 20 to 30% too narrow, by our tests.", "With spin–orbit coupling a gap in r²SCAN+rVV10 is usually too narrow, so it needn't be nearer the real one than the gap without."], "structure": {"cell": {"a": 4.476, "c": 12.533}, "sites": [["Mg", "2g", 0, 0.5, 0.1314], ["Mg", "2g", 0, 0.5, 0.6074], ["Te", "1a", 0, 0, 0], ["Te", "2f", 0.5, 0.5, 0.2623], ["Se", "1d", 0, 0, 0.5]], "relaxed_in": "r²SCAN+rVV10", "starting_structure": "a calculated one from the Materials Project"}, "values": {"static_permittivity": 7.15, "electronic_permittivity": 4.83, "ionic_permittivity": 2.32, "refractive_index": 2.2, "principal_refractive_indices": [2.196, 2.196, 2.202], "birefringence": 0.007, "reflectance_below_the_gap": 0.14, "electronic_polarisability_Å3_per_formula_unit": 33.6, "static_permittivity_tensor": [[7.13, 0, 0], [0, 7.13, 0], [0, 0, 7.19]], "electronic_permittivity_tensor": [[4.82, 0, 0], [0, 4.82, 0], [0, 0, 4.85]], "born_charges_e": [{"site": "Mg1", "mean": 1.88, "tensor": [[1.86, 0, 0], [0, 1.88, 0], [0, 0, 1.9]]}, {"site": "Mg2", "mean": 1.94, "tensor": [[1.94, 0, 0], [0, 1.97, 0], [0, 0, 1.92]]}, {"site": "Te1", "mean": -1.87, "tensor": [[-1.86, 0, 0], [0, -1.86, 0], [0, 0, -1.89]]}, {"site": "Te2", "mean": -1.85, "tensor": [[-1.81, 0, 0], [0, -1.82, 0], [0, 0, -1.92]]}, {"site": "Se", "mean": -2.07, "tensor": [[-2.14, 0, 0], [0, -2.14, 0], [0, 0, -1.92]]}], "infrared_active_frequencies_cm-1": [46, 48, 71, 96, 134, 236, 242, 246, 248, 254, 299], "permittivity_that_each_adds": [0.0, 0.0, 0.0, 0.0, 0.0, 0.03, 0.39, 0.04, 0.78, 1.08, 0.0], "other_optical_frequencies_cm-1": [86, 287, 298], "highest_polar_longitudinal_frequency_cm-1": 305}, "ground_state": {"method": "r²SCAN+rVV10", "program": "dft", "energy_above_hull_meV_per_atom": 19, "magnetic_order": "none"}, "notes_on_the_results": {"notes": ["Of the 2.32 that the ions add to the mean permittivity, 1.08 comes from the vibration at 254 cm⁻¹ (kinetic energy 77% Mg and 18% Se), 0.78 from that at 248 cm⁻¹ (82% Mg and 12% Te) and 0.39 from that at 242 cm⁻¹ (83% Mg and 16% Te). The polar vibrations' mean frequency, weighted by what each adds and taken over inverse squares, is 249 cm⁻¹.", "The lowest optical vibration's kinetic energy is 74% Te and 17% Mg, and the highest one's 89% Mg."]}, "run_times": {"this_property": ["r²SCAN+rVV10 finite-difference Γ-point phonons with their ground state (8 atoms, 72 k-points): 41 s on 16 vCPUs (AMD EPYC).", "r²SCAN DFPT permittivity and Born charges with their ground state (8 atoms, 72 k-points, further k-points of its own for the field's response): 16 s on 16 vCPUs (AMD EPYC).", "Together these used 15 vCPU-minutes."]}}